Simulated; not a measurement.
{"formula": "MgAl2B28", "space_group": "P1", "property": "band gap under pressure", "method": {"name": "r²SCAN, from cells of slightly less and more volume with the shape and atoms relaxed, at 0 K", "program": "dft", "known_error": "In our tests of r²SCAN on nine mostly stiff crystals without moments, the gap's dE/d ln V was on average 1.0 eV from the measured one and its dE/dP 7 meV per GPa, though a soft crystal's error per GPa can be many times that."}, "caution": "Some of these results are doubtful; see the notes after them.", "structure": {"cell": {"a": 7.159, "b": 7.16, "c": 10.931, "alpha": 101.39, "beta": 102.52, "gamma": 111.38}, "sites": [["Mg", "1a", -0.0048, -0.0004, -0.0035], ["Mg", "1a", 0.4899, 0.2032, 0.2805], ["Al", "1a", 0.0111, 0.6215, 0.3887], ["Al", "1a", 0.2978, 0.6463, 0.6563], ["Al", "1a", 0.7198, 0.5914, 0.125], ["Al", "1a", 0.9558, 0.2638, 0.6966], ["B", "1a", 0.0377, 0.5257, 0.1832], ["B", "1a", 0.0406, 0.3854, 0.0303], ["B", "1a", 0.041, 0.6471, 0.0556], ["B", "1a", 0.115, 0.9751, 0.3083], ["B", "1a", 0.1177, 0.2132, 0.2801], ["B", "1a", 0.123, 0.9885, 0.4757], ["B", "1a", 0.1291, 0.3705, 0.4334], ["B", "1a", 0.1327, 0.2359, 0.5525], ["B", "1a", 0.1949, 0.575, 0.8151], ["B", "1a", 0.1987, 0.807, 0.2247], ["B", "1a", 0.2, 0.3859, 0.1881], ["B", "1a", 0.207, 0.8427, 0.5659], ["B", "1a", 0.2108, 0.5757, 0.9749], ["B", "1a", 0.2277, 0.011, 0.8429], ["B", "1a", 0.2755, 0.214, 0.437], ["B", "1a", 0.2922, 0.382, 0.7179], ["B", "1a", 0.2938, 0.6489, 0.3065], ["B", "1a", 0.3032, 0.8366, 0.0924], ["B", "1a", 0.3069, 0.4189, 0.0554], ["B", "1a", 0.3073, 0.6424, 0.4668], ["B", "1a", 0.3692, 0.851, 0.8514], ["B", "1a", 0.3713, 0.9903, 0.727], ["B", "1a", 0.3823, 0.2391, 0.8052], ["B", "1a", 0.3845, 0.0118, 0.0018], ["B", "1a", 0.3902, 0.2514, 0.9717], ["B", "1a", 0.4594, 0.5778, 0.2244], ["B", "1a", 0.4628, 0.8367, 0.25], ["B", "1a", 0.4661, 0.7002, 0.094], ["B", "1a", 0.5331, 0.5186, 0.6842], ["B", "1a", 0.5377, 0.3847, 0.5287], ["B", "1a", 0.5432, 0.646, 0.5548], ["B", "1a", 0.6092, 0.9683, 0.8084], ["B", "1a", 0.6191, 0.9813, 0.9754], ["B", "1a", 0.6215, 0.2082, 0.7807], ["B", "1a", 0.6293, 0.2329, 0.0526], ["B", "1a", 0.632, 0.3712, 0.9298], ["B", "1a", 0.6926, 0.8011, 0.7245], ["B", "1a", 0.695, 0.3836, 0.6862], ["B", "1a", 0.6978, 0.5815, 0.3142], ["B", "1a", 0.7044, 0.8361, 0.0621], ["B", "1a", 0.7116, 0.579, 0.4753], ["B", "1a", 0.7253, 0.0088, 0.3413], ["B", "1a", 0.7751, 0.2102, 0.9387], ["B", "1a", 0.7873, 0.643, 0.8057], ["B", "1a", 0.7961, 0.3825, 0.2155], ["B", "1a", 0.8018, 0.4165, 0.5556], ["B", "1a", 0.802, 0.6417, 0.9642], ["B", "1a", 0.806, 0.8415, 0.5966], ["B", "1a", 0.8716, 0.8542, 0.3462], ["B", "1a", 0.8725, 0.9852, 0.2238], ["B", "1a", 0.881, 0.2345, 0.3044], ["B", "1a", 0.8837, 0.0099, 0.4992], ["B", "1a", 0.8867, 0.2468, 0.4712], ["B", "1a", 0.958, 0.5808, 0.7249], ["B", "1a", 0.9616, 0.8387, 0.751], ["B", "1a", 0.9668, 0.6983, 0.5973]], "relaxed_in": "r²SCAN", "starting_structure": "a calculated one from the Materials Project"}, "values": {"gap_slope_with_pressure_meV_per_GPa": -1.3, "gap_slope_with_log_volume_eV": 0.25, "least_direct_gap_slope_with_log_volume_eV": -0.66, "hydrostatic_bulk_modulus_GPa": 194}, "ground_state": {"method": "r²SCAN", "program": "dft", "energy_above_hull_meV_per_atom": 0, "band_gap_eV": 0.95, "magnetic_order": "none"}, "notes_on_the_results": {"notes": ["With 2% less and more volume (steps of 0.02 in ln V), and the shape and atoms relaxed, the pressure changes by +4.04 and −3.73 GPa, which is a bulk modulus of 194 GPa. Each 1% of volume changes a by 0.36%, b by 0.35% and c by 0.30%, and the angles too.", "The r²SCAN gap changes by −2 meV when squeezed and by +8 meV when stretched, so dE/d ln V is 0.25 eV and dE/dP is −1.3 meV per GPa. The two sides differ, so that slope is rough.", "The least direct gap changes by +16 meV when squeezed and by −10 meV when stretched, so its dE/d ln V is −0.66 eV and its dE/dP is 3.4 meV per GPa. The two sides differ, so that slope is rough.", "A slope of under 1 eV in the volume is within the method's error, so even its sign is unsure.", "The remaining notes are on the crystal's structure and ground state.", "Learned potentials relaxed some other structures of this formula and put them higher, and DFT didn't calculate them, so one may still be lower.", "At its size, the gap in r²SCAN is typically 20 to 40% too narrow, by our tests, and can be under half the real one."]}, "run_times": {"this_property": ["r²SCAN relaxation in a fixed cell, 9 runs (62 atoms, 100 k-points): from 64 s (3 steps) to 2.8 min (6 steps) on 16 vCPUs (AMD EPYC), summing to 15 min.", "r²SCAN single point with band energies, 3 runs (62 atoms, bands at 57 k-points): from 25 s (24 k-points) to 26 s (18 k-points) on 16 vCPUs (AMD EPYC), summing to 77 s.", "Together these used 4.4 vCPU-hours."]}}